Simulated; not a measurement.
{"material": "amorphous Si₁₁Sb₇Te₅₅Se₂₇", "family": "selector and phase-change alloys", "design": {"base": "Te", "second": "Si", "second_percent": 11, "third": "Se", "third_percent": 27, "fourth": "Sb", "fourth_percent": 7}, "nominal_atomic_percent": {"Sb": 7.0, "Se": 27.0, "Si": 11.0, "Te": 55.0}, "method": "One cell of this glass, which learned potentials quenched from the melt and DFT then relaxed. One cell's values scatter about the glass's. The melts were cooled under a load, which was chosen to bring six trial glasses near their measured densities. So fast a quench leaves more disorder than a real glass has, and the composition may really crystallise or unmix. The cells were relaxed in r²SCAN+rVV10 at one k-point, without spin, first by VASP and then more tightly by our DFT code, which moved this cell's atoms by up to 0.06 Å. The density, the neighbours, the spectrum and HSE06's levels are our DFT code's, of the cells as it left them. The moduli, the formation energy and any dielectric constant are VASP's, of the cells as VASP had left them. A cell counts as relaxed if no force is over 0.15 eV/Å. A learned potential proposes how the ions follow a strain or a field, and directions in which it slides are pinned. That can leave one cell's modulus a fifth too high. The moduli are Voigt's averages, an upper bound. Neighbours are counted within 0.4 Å of the sum of their covalent radii but not across four-membered rings, and their means are over the atoms. The mean bond length averages each kind of bond's median. The formation energy is from the elements' crystals and molecules, whose runs had their own cutoff and k-meshes, with no correction. The electrons' responses are plain r²SCAN's. The spectrum is our DFT code's, of independent electrons on a 2×2×2 mesh, with the empty bands raised by HSE06's shift. Tauc's line is fitted where α is 100,000 to 400,000 per cm. The index is at 1550 nm, from that spectrum alone. The index leaves out the defects' absorption, below the Tauc gap or under 0.25 eV in r²SCAN. From that cut up to the foot of the range of Tauc's fit, or to 0.2 eV above the cut if that is higher, ε₂ is capped by a curve of Tauc's form, (1 − cut/E)², which is scaled to meet the spectrum there, so that ε₂ falls to zero with no step. That shape is a choice. The cut, and the share of ε₂ that the cap keeps, are the whole glass's. A nearly gapless cell's index can be a fifth from the others'. In plain r²SCAN this cell's gap is 0.34 eV at Γ, but 0.24 eV on the spectrum's mesh, so a gap at Γ overstates its band gap.", "check_against_measurements": {"summary": "Against measurements on chalcogenide films and glasses, this method's mean error, and its root-mean-square error in a change, were: density 3% low and 4% (32 cases, and 1 with no value); Young's modulus 14% low and 20% (32 cases); index 7% high and 11% (18 cases); dielectric constant κ 4% high and 24% (8 cases, and 2 with no value); Tauc gap 22% low and 29% (27 cases). Over amorphous materials of all sorts, they were 1% high and 2% for 50 bond lengths, and 1% high and 13% for 53 coordination numbers. Between like materials the Tauc gap did no better than predicting no change. There were too few cases to judge dielectric constant κ. No formation energy or thermal conductivity was compared. The check didn't have the cap on the spectrum, or our DFT code's relaxation, spectra and levels, so the errors with those are untested.", "properties": {"density": {"bar": "met", "least_change_taken_as_resolved": "10%"}, "Young's modulus": {"bar": "missed, with an error in a change of 20%, against a bar of 13% and 44% for predicting no change", "least_change_taken_as_resolved": "22%"}, "refractive index": {"bar": "missed, with an error in a change of 11%, against a bar of 3.5% and 22% for predicting no change", "least_change_taken_as_resolved": "13%"}, "mean bond length": {"bar": "missed, with an error in a change of 2.7% among films, against a bar of 2% and 22% for predicting no change", "least_change_taken_as_resolved": "4%"}, "mean coordination number": {"bar": "missed, with an error in a change of 13% (15% among films), against a bar of 10% and 69% for predicting no change", "least_change_taken_as_resolved": "17%"}}, "failed": {"Tauc gap, between like materials": "an error in a change of 29%, against a bar of 9% and 24% for predicting no change"}}, "caution": "Some of these results are doubtful; see the notes after them.", "atoms_in_the_cell": {"Sb": 8, "Se": 27, "Si": 11, "Te": 56}, "density_g_per_cm3": 5.063, "youngs_modulus_gpa": null, "mean_coordination": 2.451, "mean_bond_length_angstrom": 2.627, "formation_energy_ev_per_atom": -0.063, "refractive_index": 3.763, "tauc_gap_ev": 0.711, "bulk_modulus_gpa": null, "shear_modulus_gpa": null, "hse06_gap_between_levels_at_gamma_ev": 0.513, "failures": ["It gave no response to a field. As VASP had left it, its gap in r²SCAN is under 0.25 eV, which is too narrow for a finite field."], "structure_from_the_learned_potential": {"cubic_cell_side_angstrom": 15.11, "positions_angstrom": {"Sb": [[10.794, 1.079, 13.183], [2.334, 5.496, 10.157], [14.689, 6.838, 12.004], [5.125, 3.922, 13.264], [3.01, 9.527, 1.058], [7.735, 9.452, 9.484], [7.974, 12.481, 1.229], [0.38, 13.051, 14.465]], "Se": [[0.028, 4.403, 0.014], [8.562, 14.977, 4.684], [11.067, 2.187, 8.3], [12.153, 3.146, 14.004], [12.48, 4.092, 2.878], [0.245, 9.353, 11.495], [12.818, 14.39, 14.421], [10.168, 1.541, 1.584], [4.112, 2.053, 11.725], [8.952, 10.024, 1.369], [14.788, 13.004, 11.802], [9.047, 14.514, 10.471], [2.412, 11.396, 13.642], [9.077, 13.102, 13.936], [14.205, 10.817, 14.857], [7.337, 1.956, 8.211], [3.091, 5.435, 12.637], [14.447, 1.355, 1.52], [1.403, 7.942, 14.757], [13.334, 4.212, 6.519], [5.245, 14.0, 10.698], [7.494, 11.275, 11.298], [0.358, 1.355, 12.968], [0.752, 4.462, 3.698], [6.899, 0.875, 13.775], [9.569, 3.56, 5.444], [12.283, 0.592, 11.036]], "Si": [[6.01, 0.818, 11.638], [14.554, 3.568, 2.059], [11.6, 2.758, 6.154], [13.768, 5.125, 4.447], [14.218, 2.372, 14.581], [13.802, 14.916, 12.48], [10.388, 0.247, 3.374], [7.915, 1.402, 10.387], [9.159, 3.26, 7.684], [0.783, 9.803, 13.63], [7.276, 13.125, 10.01]], "Te": [[0.451, 10.213, 2.655], [10.327, 10.15, 4.605], [11.094, 13.535, 6.884], [11.669, 10.622, 10.718], [5.404, 8.499, 6.59], [12.249, 7.228, 13.449], [3.848, 13.668, 5.602], [13.559, 3.961, 10.641], [0.797, 7.885, 6.341], [0.911, 13.09, 2.827], [8.44, 7.588, 5.001], [12.92, 9.828, 8.194], [7.587, 2.719, 2.094], [2.389, 0.552, 3.82], [5.114, 4.178, 2.497], [3.868, 7.584, 2.916], [1.321, 1.59, 6.159], [6.43, 8.651, 2.312], [1.53, 14.252, 9.759], [6.503, 11.135, 3.884], [5.308, 9.052, 14.263], [10.655, 7.212, 2.4], [4.331, 3.95, 8.91], [4.718, 11.778, 7.685], [12.418, 0.766, 4.843], [3.674, 3.114, 0.448], [10.907, 11.383, 13.752], [2.007, 10.038, 4.983], [1.513, 11.713, 8.591], [4.965, 14.954, 0.02], [10.24, 7.025, 7.067], [5.969, 5.826, 5.752], [0.847, 3.162, 9.556], [9.167, 9.098, 14.025], [9.401, 5.235, 0.938], [7.361, 12.737, 7.53], [3.564, 4.558, 6.369], [13.078, 7.561, 0.989], [5.589, 12.165, 14.807], [10.442, 10.737, 7.41], [6.164, 7.47, 10.785], [6.708, 0.152, 2.796], [7.243, 6.655, 14.979], [13.457, 7.592, 4.594], [3.179, 8.216, 8.158], [8.818, 5.507, 8.825], [11.213, 13.322, 2.113], [3.182, 0.488, 7.895], [4.224, 9.176, 11.693], [0.12, 12.546, 6.349], [3.991, 12.181, 3.09], [9.18, 3.117, 11.666], [13.401, 6.515, 9.538], [12.534, 11.757, 3.892], [10.011, 8.433, 10.908], [13.405, 13.77, 8.234]]}}, "structure_relaxed_by_dft": {"cubic_cell_side_angstrom": 15.131, "positions_angstrom": {"Sb": [[10.832, 1.05, 13.2], [2.232, 5.489, 10.216], [14.705, 6.845, 11.975], [4.915, 3.923, 13.223], [3.104, 9.109, 0.959], [7.852, 9.501, 9.433], [7.787, 12.593, 1.356], [0.488, 13.021, 14.783]], "Se": [[0.031, 4.369, 0.053], [8.352, 0.076, 4.54], [11.075, 2.109, 8.32], [12.192, 3.139, 14.005], [12.482, 4.112, 2.904], [0.37, 9.371, 11.521], [12.716, 14.375, 14.449], [10.229, 1.673, 1.514], [4.006, 1.954, 11.767], [8.862, 10.025, 1.348], [14.816, 12.995, 11.794], [9.013, 14.579, 10.463], [2.371, 11.288, 13.94], [8.927, 13.275, 14.067], [14.09, 10.92, 14.832], [7.31, 2.053, 8.181], [2.665, 5.108, 12.746], [14.45, 1.319, 1.551], [1.104, 7.852, 14.837], [13.41, 4.116, 6.58], [5.219, 13.954, 10.653], [7.487, 11.294, 11.263], [0.36, 1.289, 13.046], [0.754, 4.412, 3.737], [6.875, 0.752, 13.687], [9.609, 3.628, 5.511], [12.334, 0.584, 11.091]], "Si": [[5.938, 0.795, 11.568], [14.555, 3.536, 2.086], [11.605, 2.762, 6.214], [13.793, 5.034, 4.507], [14.233, 2.346, 14.616], [13.825, 14.861, 12.559], [10.247, 0.343, 3.351], [7.842, 1.436, 10.354], [9.203, 3.288, 7.752], [0.647, 9.803, 13.722], [7.283, 13.145, 9.969]], "Te": [[0.352, 10.183, 2.783], [10.252, 10.194, 5.069], [11.355, 13.746, 6.643], [11.725, 10.815, 10.943], [5.748, 8.236, 6.544], [12.384, 7.486, 13.487], [4.012, 13.634, 5.61], [13.536, 4.019, 10.565], [0.474, 7.894, 6.38], [0.836, 12.915, 2.64], [8.247, 7.352, 4.94], [13.056, 10.067, 8.518], [8.006, 3.085, 1.807], [3.016, 0.707, 4.131], [5.121, 4.469, 2.594], [3.86, 7.094, 2.945], [1.838, 1.778, 6.444], [6.584, 8.822, 2.157], [1.496, 14.434, 10.151], [6.689, 11.323, 3.94], [4.834, 8.736, 13.898], [10.69, 7.307, 2.237], [4.472, 4.314, 8.955], [5.228, 11.08, 7.542], [12.344, 0.813, 4.75], [3.833, 3.034, 0.555], [10.722, 11.504, 13.992], [2.18, 9.512, 4.766], [1.742, 12.095, 8.721], [4.909, 14.816, 14.945], [10.101, 7.15, 7.077], [6.274, 5.397, 5.599], [0.801, 3.084, 9.556], [9.052, 9.213, 13.919], [9.361, 5.376, 0.725], [7.417, 12.894, 7.481], [3.46, 4.492, 6.479], [13.208, 7.495, 1.052], [5.479, 12.067, 14.911], [10.593, 11.127, 7.769], [6.311, 7.399, 10.612], [6.742, 0.158, 2.434], [6.858, 6.966, 14.93], [13.404, 7.521, 4.676], [3.26, 8.554, 7.982], [9.022, 5.505, 8.971], [10.884, 13.347, 2.104], [3.492, 0.537, 8.245], [3.868, 8.575, 10.808], [0.431, 13.11, 6.538], [4.111, 12.095, 3.254], [9.131, 3.114, 11.669], [13.35, 6.591, 9.526], [12.21, 11.484, 3.676], [10.122, 8.562, 11.004], [13.551, 14.226, 8.155]]}}, "structure_as_vasp_had_left_it": {"cubic_cell_side_angstrom": 15.125, "positions_angstrom": {"Sb": [[10.827, 1.056, 13.21], [2.232, 5.517, 10.23], [14.692, 6.835, 11.957], [4.92, 3.917, 13.223], [3.093, 9.124, 0.961], [7.846, 9.494, 9.411], [7.794, 12.575, 1.349], [0.496, 13.032, 14.74]], "Se": [[0.038, 4.387, 0.053], [8.356, 0.06, 4.544], [11.068, 2.108, 8.31], [12.194, 3.151, 14.009], [12.483, 4.112, 2.899], [0.368, 9.369, 11.508], [12.72, 14.385, 14.452], [10.216, 1.675, 1.519], [4.005, 1.945, 11.763], [8.869, 10.004, 1.352], [14.816, 13.006, 11.801], [9.016, 14.579, 10.449], [2.378, 11.286, 13.911], [8.936, 13.259, 14.051], [14.095, 10.924, 14.829], [7.303, 2.052, 8.17], [2.656, 5.093, 12.759], [14.472, 1.332, 1.552], [1.099, 7.853, 14.824], [13.407, 4.118, 6.574], [5.222, 13.944, 10.635], [7.51, 11.292, 11.251], [0.368, 1.306, 13.037], [0.758, 4.435, 3.737], [6.878, 0.737, 13.675], [9.606, 3.632, 5.501], [12.328, 0.597, 11.089]], "Si": [[5.937, 0.788, 11.558], [14.562, 3.549, 2.087], [11.602, 2.764, 6.206], [13.786, 5.044, 4.504], [14.239, 2.361, 14.613], [13.821, 14.876, 12.558], [10.245, 0.331, 3.345], [7.838, 1.437, 10.344], [9.197, 3.287, 7.741], [0.648, 9.803, 13.707], [7.291, 13.14, 9.956]], "Te": [[0.348, 10.196, 2.768], [10.201, 10.199, 5.103], [11.355, 13.755, 6.651], [11.721, 10.796, 10.954], [5.743, 8.219, 6.538], [12.371, 7.486, 13.486], [4.005, 13.611, 5.596], [13.521, 4.027, 10.549], [0.48, 7.887, 6.381], [0.855, 12.927, 2.639], [8.238, 7.346, 4.928], [13.048, 10.057, 8.509], [7.962, 3.057, 1.813], [3.031, 0.707, 4.128], [5.095, 4.47, 2.604], [3.831, 7.122, 2.966], [1.827, 1.775, 6.436], [6.579, 8.828, 2.168], [1.516, 14.454, 10.147], [6.66, 11.292, 3.934], [4.844, 8.709, 13.907], [10.684, 7.301, 2.25], [4.469, 4.309, 8.966], [5.221, 11.059, 7.553], [12.345, 0.812, 4.742], [3.831, 3.01, 0.556], [10.725, 11.478, 13.986], [2.177, 9.517, 4.763], [1.752, 12.095, 8.736], [4.91, 14.797, 14.938], [10.089, 7.159, 7.076], [6.253, 5.378, 5.593], [0.803, 3.105, 9.546], [9.042, 9.182, 13.911], [9.369, 5.355, 0.731], [7.414, 12.886, 7.466], [3.465, 4.499, 6.482], [13.207, 7.51, 1.056], [5.485, 12.037, 14.891], [10.576, 11.146, 7.802], [6.309, 7.388, 10.608], [6.735, 0.151, 2.434], [6.897, 6.918, 14.923], [13.39, 7.53, 4.671], [3.252, 8.557, 7.988], [9.02, 5.499, 8.973], [10.893, 13.327, 2.102], [3.499, 0.536, 8.236], [3.867, 8.569, 10.839], [0.445, 13.101, 6.544], [4.078, 12.096, 3.215], [9.12, 3.118, 11.667], [13.337, 6.605, 9.498], [12.181, 11.451, 3.702], [10.112, 8.539, 10.997], [13.556, 14.235, 8.162]]}}, "notes_on_the_results": {"known_limit": "A later test found that the cells of amorphous Si₁₁Sb₇Te₅₅Se₂₇ have partly unmixed. On average, Te is 80% of the atoms in a cell's richer half and 33% in the other, where a random mix would give about 63% and 47%. The means over the cells may therefore depend on their size, and needn't be a uniform film's.", "why_null": "Values of youngs_modulus_gpa, bulk_modulus_gpa and shear_modulus_gpa that aren't known to be sound are left out."}, "run_times": ["melt and quench on a learned NEP in LAMMPS, and an anneal on PET-MAD-S 1.6, 6 runs (98 to 102 atoms): 810 to 1,083 s each on 4 vCPUs (AMD EPYC).", "r²SCAN+rVV10 relaxation in our DFT code, 6 runs (98 to 102 atoms): 87 to 563 s each on 8 vCPUs (AMD EPYC).", "r²SCAN optical spectrum and HSE06 levels in our DFT code, 6 runs (98 to 102 atoms): 124 to 269 s each on 16 vCPUs (AMD EPYC)."]}